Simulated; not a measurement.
{"formula": "AgInS2", "space_group": "R-3m", "property": "point defect", "of": {"defect": "interstitial In"}, "method": {"name": "HSE06 supercell at one k-point, with the atoms held where r²SCAN left them after a search in PBEsol, and corrected for its size", "program": "VASP 6.6.1, with our DFT code for the band gap and the permittivities, and pydefect 0.10.1 for the correction", "known_error": "This sort of defect wasn't checked systematically, but donors' levels deeper than 0.1 eV were 0.3 eV from measured ones on average, and anion vacancies' 0.5 eV."}, "notes": ["Charges from +3 to +1 were calculated, in a supercell of 48 atoms whose images lie 10.2 Å apart. There, at one mean-value k-point, away from Γ, VASP relaxed eight defect structures with PBEsol, and then, with r²SCAN, the best at each charge that the defect held. A relaxation stops, often at its first step in the second functional, once it is predicted to gain under 4 meV more in the first or 8 meV in the second, and that gain is counted. One that runs out of steps may have up to 50 meV left. The size correction (after Kumagai and Oba) uses a static permittivity of 17 to 28 by axis. Across a direct gap of only 0.43 eV that permittivity may be too large, and so the correction too small.", "The remaining notes are on the crystal's structure and ground state.", "The measured crystal that matches it was made under high pressure, and may be only metastable at normal pressure.", "A real form can lie above another if it is made at high pressure or temperature. DFT can also misrank two forms, as r²SCAN puts rutile above anatase, and hcp Co above bcc.", "r²SCAN puts Cu's and Ag's filled d levels too high, so such a compound's gap is typically 0.6 to 1.1 eV too narrow, and can close."], "caution": "Some of these results are doubtful; see the notes after them.", "values": {"host_band_gap_eV": 0.91}, "structure": {"cell": {"a": 3.787, "c": 19.266}, "sites": [["Ag", "3a", 0, 0, 0], ["In", "3b", 0, 0, 0.5], ["S", "6c", 0, 0, 0.2442]], "relaxed_in": "r²SCAN", "starting_structure": "a calculated one from the Materials Project"}, "ground_state": {"method": "r²SCAN", "program": "our DFT code", "energy_above_hull_meV_per_atom": 44, "magnetic_order": "none"}, "notes_on_the_results": {"notes": ["VASP then ran HSE06 on three of the defect's structures and on the perfect cell, with the atoms held. Those are the states that were stable in r²SCAN or might become so, and the hybrid hasn't tested any other charge. The valence-band top is the perfect cell's highest level, moved by r²SCAN's step from its k-point to the true top, and the gap of 0.9 eV is HSE06's by our DFT code.", "A carrier is widely spread in the hybrid. In so small a cell its exchange with itself and the size correction then make its level too deep, so that isn't settled.", "As the Fermi level rises through the gap, the defect's charge seems to go from +3 to +2, then +1, then 0. (+3/+2) isn't settled, and came out 0.70 eV above the valence-band top and 0.20 eV below the conduction-band bottom. (+2/+1) isn't settled: at a charge of +1, a further electron may well be held like the one before it, but this method can't show by how much. (+1/0) isn't settled: at a charge of +1, a further electron may well be held like the one before it, but this method can't show by how much. It isn't known whether the defect can turn negative.", "Counting from the valence-band top, the study from r²SCAN's energies, in the same gap, has (+3/+2) shallow, about 0.09 eV from the conduction-band bottom by a hydrogen-like model; (+2/+1) at 0.84 eV; (+1/0) shallow, about 0.01 eV from the conduction-band bottom by a hydrogen-like model.", "At a charge of +3, it has 4 S at 2.40 to 2.54 Å, and 2 Ag atoms have moved 1.3 to 1.5 Å away from it. At a charge of +2, with one unpaired electron, it has 5 S at 2.54 to 3.08 Å and 1 Ag at 2.68 Å, and one Ag atom has moved 2.3 Å away from it.", "At a charge of +2 a carrier has a wide orbital, which in so small a cell gains up to 0.14 eV too much by exchange with itself, so it may be bound that much less.", "These further numbers aren't settled. By HSE06's own states, at +3, +2 and +1, (+2/+1) lies 0.23 eV inside the conduction band. The energy of so spread an electron depends on the cell. At its one k-point, the perfect crystal's lowest empty level lies 0.63 eV above the conduction-band bottom, and the electron gains up to 0.14 eV by exchange with itself.", "Each charge's spin was chosen in PBEsol, at a k-point that splits degenerate levels, so a higher one may be the true one. Only its likeliest places were calculated, so a lower one may have been missed. At a charge of +2 it has pushed one Ag so far that it may have taken that atom's site, and left that atom as the interstitial. The two may then cost less apart. Only the nearest neighbours are listed, so longer bonds may be left out.", "The remaining notes are on the crystal's structure and ground state.", "The crystal lies 44 meV per atom above another structure of this formula, a measured one (COD 1509402) in space group I-42d."]}, "run_times": {"this_property": ["Our DFT code, r²SCAN single point (4 atoms, 108 k-points): 2 s on 4 vCPUs (AMD EPYC).", "Our DFT code, HSE06 single point with band energies (4 atoms, 196 k-points, bands at 2 k-points): 20 s on 16 vCPUs (AMD EPYC).", "Our DFT code, HSE06 single point (4 atoms, 196 k-points): 10 s on 16 vCPUs (AMD EPYC).", "Our DFT code, r²SCAN single point with band energies (4 atoms, 256 k-points, bands at 4 k-points): 3 s on 4 vCPUs (AMD EPYC).", "Our DFT code, r²SCAN DFPT Γ-point phonons, permittivity and Born charges with their ground state (4 atoms, 500 k-points, 2,916-point k-mesh for the density and further k-points of its own for the field's response): 32 s on 16 vCPUs (AMD EPYC).", "pydefect, finite-size charge corrections, 13 runs: 2 to 3 s each on 4 vCPUs, summing to 28 s.", "Its runs, timed or not, include those on the perfect crystal, and the semilocal search for the defect's structures."]}}